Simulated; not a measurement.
{"formula": "LiC5H3O4N2·H2O", "space_group": "P1", "property": "electric field gradients and quadrupole couplings", "method": {"name": "r²SCAN+rVV10", "program": "dft", "known_error": "In our tests on 74 crystals, 83 quadrupole couplings of various elements lay typically 10% from the measured ones, and within 25% four times in five, though small ones can be far off."}, "notes": ["The gradients are for atoms at rest. Vzz is the tensor's principal value of largest size. A coupling is the size of eQVzz/h, for the isotope's tabulated quadrupole moment Q (Stone, IAEA, INDC(NDS)-0833, 2021). A site's number counts its element's sites in the structure's order.", "Our tests had no ²H, and no ¹⁴N in a molecule. Where water or a CH₃, NH₃ or NH₄ group turns, a measured coupling is an average, and can be far smaller.", "The remaining notes are on the crystal's structure and ground state.", "The gap in r²SCAN+rVV10 is typically 20 to 30% too narrow, by our tests."], "caution": "Some of these results are doubtful; see the notes after them.", "values": {"sites": {"Li": {"Vzz_1e21_V_per_m2": 0.081, "asymmetry": 0.96, "isotope": "7Li", "quadrupole_coupling_size_MHz": 0.078, "highest_NQR_line_MHz": 0.045}, "C1": {"Vzz_1e21_V_per_m2": 2.3, "asymmetry": 0.58}, "C2": {"Vzz_1e21_V_per_m2": 3.26, "asymmetry": 0.84}, "C3": {"Vzz_1e21_V_per_m2": -3.28, "asymmetry": 0.82}, "C4": {"Vzz_1e21_V_per_m2": 1.32, "asymmetry": 0.74}, "C5": {"Vzz_1e21_V_per_m2": 3.31, "asymmetry": 0.09}, "O1": {"Vzz_1e21_V_per_m2": -12.2, "asymmetry": 0.64, "isotope": "17O", "quadrupole_coupling_size_MHz": 7.55, "highest_NQR_line_MHz": 2.12}, "O2": {"Vzz_1e21_V_per_m2": -13.3, "asymmetry": 0.67, "isotope": "17O", "quadrupole_coupling_size_MHz": 8.25, "highest_NQR_line_MHz": 2.31}, "O3": {"Vzz_1e21_V_per_m2": -12.6, "asymmetry": 0.83, "isotope": "17O", "quadrupole_coupling_size_MHz": 7.82, "highest_NQR_line_MHz": 2.13}, "O4": {"Vzz_1e21_V_per_m2": -13.6, "asymmetry": 0.59, "isotope": "17O", "quadrupole_coupling_size_MHz": 8.39, "highest_NQR_line_MHz": 2.38}, "O5": {"Vzz_1e21_V_per_m2": -13.5, "asymmetry": 0.41, "isotope": "17O", "quadrupole_coupling_size_MHz": 8.36, "highest_NQR_line_MHz": 2.43}, "N1": {"Vzz_1e21_V_per_m2": -5.69, "asymmetry": 0.48, "Vzz_axis": "at 89° to the line to its nearest atom, an H", "isotope": "14N", "quadrupole_coupling_size_MHz": 2.81, "highest_NQR_line_MHz": 2.45}, "N2": {"Vzz_1e21_V_per_m2": -5.51, "asymmetry": 0.6, "Vzz_axis": "at 88° to the line to its nearest atom, an H", "isotope": "14N", "quadrupole_coupling_size_MHz": 2.72, "highest_NQR_line_MHz": 2.45}, "H1": {"Vzz_1e21_V_per_m2": 3.3, "asymmetry": 0.14, "isotope": "2H", "quadrupole_coupling_size_MHz": 0.228, "highest_NQR_line_MHz": 0.179}, "H2": {"Vzz_1e21_V_per_m2": 2.57, "asymmetry": 0.19, "isotope": "2H", "quadrupole_coupling_size_MHz": 0.178, "highest_NQR_line_MHz": 0.142}, "H3": {"Vzz_1e21_V_per_m2": 3.66, "asymmetry": 0.1, "isotope": "2H", "quadrupole_coupling_size_MHz": 0.253, "highest_NQR_line_MHz": 0.196}, "H4": {"Vzz_1e21_V_per_m2": 2.75, "asymmetry": 0.15, "isotope": "2H", "quadrupole_coupling_size_MHz": 0.19, "highest_NQR_line_MHz": 0.15}, "H5": {"Vzz_1e21_V_per_m2": 2.9, "asymmetry": 0.08, "isotope": "2H", "quadrupole_coupling_size_MHz": 0.2, "highest_NQR_line_MHz": 0.154}}}, "structure": {"cell": {"a": 4.912, "b": 5.221, "c": 6.661, "alpha": 88.79, "beta": 78.18, "gamma": 78.93}, "sites": [["Li", "1a", 0.0007, 0.0003, 0.0029], ["C", "1a", 0.3885, 0.2966, 0.741], ["C", "1a", 0.6463, 0.2141, 0.387], ["C", "1a", 0.7614, 0.5241, 0.6031], ["C", "1a", 0.8115, 0.4026, 0.4173], ["C", "1a", 0.9214, 0.7272, 0.6542], ["O", "1a", 0.1267, 0.7713, 0.5199], ["O", "1a", 0.1964, 0.2592, 0.8818], ["O", "1a", 0.3054, 0.7877, 0.1178], ["O", "1a", 0.6753, 0.0913, 0.2235], ["O", "1a", 0.8339, 0.8317, 0.8277], ["N", "1a", 0.4446, 0.1701, 0.5542], ["N", "1a", 0.5569, 0.4699, 0.7596], ["H", "1a", 0.232, 0.7457, 0.2608], ["H", "1a", 0.3216, 0.0331, 0.5415], ["H", "1a", 0.4466, 0.8915, 0.1306], ["H", "1a", 0.5104, 0.5739, 0.8962], ["H", "1a", 0.9727, 0.4434, 0.2906]], "relaxed_in": "r²SCAN+rVV10", "starting_structure": "a measured one from the Crystallography Open Database"}, "ground_state": {"method": "r²SCAN+rVV10", "program": "dft", "energy_above_hull_meV_per_atom": 84, "magnetic_order": "none"}, "notes_on_the_results": {"notes": ["By Löwdin's projections, N1's p orbital along the axis of Vzz holds 1.54 electrons, and the two across it 1.25 each on average; N2's p orbital along the axis of Vzz holds 1.52 electrons, and the two across it 1.25 each on average. These counts move charge from anions to cations, so they compare only between sites with like neighbours, and to about 0.03 electron. In our tests such counts followed large changes of a gradient, but not always those of about 10%.", "Where the asymmetry is near 1, Vzz's sign and axis say little."]}, "run_times": {"this_property": ["r²SCAN+rVV10 single point with electric field gradients (18 atoms, 252 k-points): 13 s on 16 vCPUs (AMD EPYC).", "r²SCAN+rVV10 single point (18 atoms, 252 k-points): 16 s on 16 vCPUs (AMD EPYC).", "Together these used 7.7 vCPU-minutes."]}}